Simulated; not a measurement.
{"formula": "Ba2Zn3F10", "space_group": "C2/m", "property": "band gap under pressure", "method": {"name": "r²SCAN, from cells of slightly less and more volume with the shape and atoms relaxed, at 0 K", "program": "dft", "known_error": "In our tests of r²SCAN on nine mostly stiff crystals without moments, the gap's dE/d ln V was on average 1.0 eV from the measured one and its dE/dP 7 meV per GPa, though a soft crystal's error per GPa can be many times that."}, "notes": ["The remaining notes are on the crystal's structure and ground state.", "The gap of a halide in r²SCAN is typically 25 to 35% too narrow, by our tests."], "structure": {"cell": {"a": 18.675, "b": 5.997, "c": 7.841, "beta": 111.48}, "sites": [["Ba", "4i", 0.1151, 0, 0.7206], ["Ba", "4i", 0.2197, 0, 0.314], ["Zn", "4g", 0, 0.2426, 0], ["Zn", "4i", 0.3238, 0, 0.9789], ["Zn", "4i", 0.4258, 0, 0.5468], ["F", "4e", 0.25, 0.25, 0], ["F", "4h", 0, 0.2754, 0.5], ["F", "4i", 0.0153, 0, 0.1868], ["F", "4i", 0.2628, 0, 0.7145], ["F", "4i", 0.3653, 0, 0.253], ["F", "4i", 0.4802, 0, 0.8188], ["F", "8j", 0.1123, 0.2365, 0.0314], ["F", "8j", 0.1495, 0.2597, 0.4751]], "relaxed_in": "r²SCAN", "starting_structure": "a calculated one from the Materials Project"}, "values": {"gap_slope_with_pressure_meV_per_GPa": 49.6, "gap_slope_with_log_volume_eV": -3.74, "least_direct_gap_slope_with_log_volume_eV": -3.77, "hydrostatic_bulk_modulus_GPa": 75.5}, "ground_state": {"method": "r²SCAN", "program": "dft", "energy_above_hull_meV_per_atom": 0, "band_gap_eV": 5.3, "magnetic_order": "none"}, "notes_on_the_results": {"notes": ["With 2% less and more volume (steps of 0.02 in ln V), and the shape and atoms relaxed, the pressure changes by +1.58 and −1.44 GPa, which is a bulk modulus of 75.5 GPa. Each 1% of volume changes a by 0.23%, b by 0.27% and c by 0.50%, and the angles too.", "The r²SCAN gap changes by +74 meV when squeezed and by −75 meV when stretched, so dE/d ln V is −3.74 eV and dE/dP is 49.6 meV per GPa.", "The least direct gap changes by +75 meV when squeezed and by −76 meV when stretched, so its dE/d ln V is −3.77 eV and its dE/dP is 50.0 meV per GPa."]}, "run_times": {"this_property": ["r²SCAN relaxation in a fixed cell, 9 runs (30 atoms, 120 k-points): from 16 s (3 steps) to 56 s (4 steps) on 16 vCPUs, summing to 4.4 min.", "r²SCAN single point with band energies, 3 runs (30 atoms, 24 k-points, bands at 33 k-points): 8 to 16 s each on 16 vCPUs, summing to 34 s.", "Together these used 80 vCPU-minutes."]}}